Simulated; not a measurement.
{"formula": "KAmSiS4", "space_group": "P2_1", "property": "relaxed structure and formation energy", "method": {"name": "r²SCAN+rVV10", "program": "dft", "known_error": "On compounds of Pa to Cm in our tests, with or without rVV10, it missed over 50 measured formation enthalpies by 0.07 to 0.08 eV per atom and 147 volumes by 2.2% on average."}, "notes": ["DFT took every step of the relaxation. No distortion of lower symmetry was looked for, except any that an order of spins or orbitals brings, so the crystal may be unstable against one.", "The values with spin–orbit coupling rest on a further run, with no atom moved and the spins started along c. All the others leave it out. With Pa to Cm we haven't tested the coupling's effect on the formation energy against measurement, and it can differ much between functionals and between programs.", "The hull is built from a list of measured and predicted phases of these elements, in the same method. Most of those were relaxed by a learned potential and then loosely by DFT, which in a few left the potential's cell as it was.", "In our tests the cohesive energies of Th to Cm missed by up to 1 eV per atom.", "The density takes Am's mass number as 243.", "A label such as S1 counts that element's sites, in the structure's order.", "Nearly all the compounds of Am from which the hull is built are copies of like elements' compounds, so a missing competing phase is likelier than usual.", "A partly filled 5f shell has several states in r²SCAN, and a calculation can end in one that is up to 0.1 eV per atom above the lowest, with another gap and another ranking of the magnetic orders. In our tests against measurement, r²SCAN bound trivalent americium too weakly, by about 0.8 eV for each Am atom, and tetravalent by 0.4. So it can make americium divalent where it really isn't.", "The moments on americium are the spins alone, without the orbital moment. In trivalent americium, the usual kind, the orbital moment cancels the spin, so americium may really have no moment.", "Americium has no stable isotope, so this crystal is radioactive.", "Its two gaps alone don't show whether spin–orbit coupling has inverted the bands.", "r²SCAN+rVV10 can choose the wrong magnetic order, or give one to a crystal that really has none."], "caution": "Some of these results are doubtful; see the notes after them.", "values": {"formation_energy_eV_per_atom": -1.502, "energy_above_hull_meV_per_atom": 0, "cohesive_energy_eV_per_atom": 4.45, "band_gap_eV": 0.38, "gap_is_direct": false, "least_direct_gap_eV": 0.43, "density_g_per_cm3": 4.18, "volume_Å3_per_atom": 24.87, "magnetic_order": "ferromagnetic", "kind_of_order_is_decided_in_this_method": false, "net_moment_μB_per_formula_unit": 6.0, "formation_energy_with_spin_orbit_eV_per_atom": -1.513, "band_gap_with_spin_orbit_eV": 0.28, "dimensions_of_bonding": 3, "is_polar": true, "nearest_neighbours_Å": {"Si–S": 2.1, "Am–S": 2.82, "K–S": 3.21}, "neighbours": {"K": "8 S at 3.21 to 3.60 Å [1 more S at 4.24 Å]", "Am": "7 S at 2.82 to 2.95 Å", "Si": "4 S (1 at 2.10, 1 at 2.12 and 2 at 2.13 Å) [SiS₄ tetrahedron, angles 103 to 114°]", "S1": "1 Si at 2.10 Å, 1 Am at 2.82 Å and 3 K (1 at 3.22, 1 at 3.33 and 1 at 3.60 Å)", "S2": "1 Si at 2.13 Å, 2 Am at 2.83 and 2.93 Å and 1 K at 3.21 Å", "S3 and S4": "1 Si at 2.12 to 2.13 Å, 2 Am at 2.85 to 2.95 Å and 2 K at 3.26 to 3.47 Å"}, "shortest_distances_of_other_pairs_Å": {"Am–Si": 3.42, "K–Si": 3.78}, "lowest_mixture_of_other_formulas": [{"formula": "K2Si2S5", "space_group": "C2/c", "share_of_atoms": 0.643, "formation_energy_eV_per_atom": -1.167, "structure_is_from": "OQMD"}, {"formula": "Am3S4", "space_group": "I-43d", "share_of_atoms": 0.235, "formation_energy_eV_per_atom": -2.194, "structure_is_by_analogy": true}, {"formula": "Am10S19", "space_group": "P4_2/n", "share_of_atoms": 0.122, "formation_energy_eV_per_atom": -1.781, "structure_is_by_analogy": true}], "energy_above_that_mixture_meV_per_atom": -18}, "structure": {"cell": {"a": 6.495, "b": 6.641, "c": 8.47, "beta": 107.64}, "sites": [["K", "2a", 0.2299, 0, 0.4341], ["Am", "2a", 0.2654, 0.0297, 0.9445], ["Si", "2a", 0.285, 0.4833, 0.1829], ["S", "2a", 0.0918, 0.4792, 0.3418], ["S", "2a", 0.0856, 0.4362, 0.9351], ["S", "2a", 0.4722, 0.7504, 0.2099], ["S", "2a", 0.4781, 0.7518, 0.7708]], "relaxed_in": "r²SCAN+rVV10", "before_relaxation": {"source": "a guess, made by putting other elements into another crystal's structure, with its cell estimated from like compounds, by learned potentials and a fit to DFT's volumes", "space_group": "P2_1", "cell": {"a": 6.522, "b": 6.652, "c": 8.638, "beta": 107.12}, "sites": [["K", "2a", 0.2369, 0, 0.4367], ["Am", "2a", 0.2658, 0.0315, 0.9467], ["Si", "2a", 0.2819, 0.4862, 0.1778], ["S", "2a", 0.0876, 0.4819, 0.3334], ["S", "2a", 0.0898, 0.4405, 0.9343], ["S", "2a", 0.4697, 0.7521, 0.2063], ["S", "2a", 0.4827, 0.7554, 0.7761]]}}, "notes_on_the_results": {"notes": ["Through its 7 S, Am shares edges with 2 Am and 3 Si, and corners with 2 Am and 1 Si. Through its 4 S, Si shares edges with 3 Am, and a corner with 1 Am. That count leaves out K.", "The formation energy is relative to bcc K, double hcp Am (antiferromagnetic in r²SCAN+rVV10, unlike the real metal), diamond Si and orthorhombic S₈.", "Another structure of this formula, one built by analogy with a form of KLaSiS₄, in space group P2_1/m, lies 16 meV per atom above the crystal.", "The relaxed crystal is itself among the listed phases, one built by analogy with a form of KCeSiS₄.", "The magnetic order is undecided, since the lowest states are too close to rank with confidence.", "The band gap is indirect, from the zone-boundary point k = (0.5, 0, 0) to a point near k = (0, 0.2, 0.5). Both edges of the gap belong to the majority spin. The least direct gap within one spin lies at a point near k = (0.12, 0, 0.42). r²SCAN puts the filled 5f levels of americium too high and the empty ones too low, so the real gap may be much wider than r²SCAN's. Here k is in the reciprocal axes of the conventional cell."]}, "run_times": {"relaxation_and_ground_state": ["r²SCAN+rVV10 single point (14 atoms, 24 k-points, spin-polarised): 2.0 min on 4 vCPUs (Intel Xeon).", "r²SCAN+rVV10 single point, 19 runs (spin-polarised): from 12 s (14 atoms, 36 k-points, light settings) to 3.1 min (28 atoms, 60 k-points) on 16 vCPUs, summing to 12 min.", "r²SCAN+rVV10 relaxation (14 atoms, 60 k-points, spin-polarised, 6 steps): 1.9 min on 16 vCPUs (AMD EPYC).", "r²SCAN+rVV10 single point with band energies, 3 runs (14 atoms, spin-polarised): from 32 s (36 k-points, bands at 23 k-points) to 87 s (120 k-points, bands at 131 k-points) on 16 vCPUs (AMD EPYC), summing to 3.2 min.", "r²SCAN+rVV10+SOC single point with band energies, 2 runs (14 atoms, 36 k-points): 2.4 min (bands at 23 k-points) and 10 min (with a search for the band edges over many further k-points) on 16 vCPUs (AMD EPYC).", "Together these used 8.1 vCPU-hours."]}}